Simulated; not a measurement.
{"formula": "Cs2Pu3O8(TeO3)2", "space_group": "P-1", "property": "magnetic ground state among collinear orders", "method": {"name": "r²SCAN+U (U = 1 eV on Pu)", "program": "dft", "known_error": "Our tests don't give its error for the magnetic order of a compound of Np or Pu, and it can choose the wrong order, or give one to a crystal that really has none."}, "notes": ["The moments are spins alone, and a site's is that within a sphere whose radius is about 0.4 of its atom's shortest bond.", "A label such as Pu1 counts that element's sites, in the structure's order.", "The values with spin–orbit coupling rest on a further run, with no atom moved and the spins started along c. All the others leave it out. A small change in an actinide's spin doesn't show that the coupling matters little.", "The moments on plutonium are the spins alone, without the orbital moment, which opposes the spin and is usually as large or larger. The real moments on plutonium, and their order, may be quite different, or they may vanish.", "With spin–orbit coupling a gap in r²SCAN+U is usually too narrow, so it needn't be nearer the real one than the gap without."], "caution": "Some of these results are doubtful; see the notes after them.", "structure": {"cell": {"a": 6.955, "b": 7.568, "c": 8.557, "alpha": 109.22, "beta": 99.66, "gamma": 99.85}, "sites": [["Cs", "2i", 0.2932, 0.639, 0.1904], ["Pu", "1a", 0, 0, 0], ["Pu", "2i", 0.399, 0.8215, 0.776], ["Te", "2i", 0.1425, 0.3163, 0.462], ["O", "2i", 0.0298, 0.7554, 0.755], ["O", "2i", 0.0434, 0.1765, 0.9059], ["O", "2i", 0.2071, 0.5815, 0.5067], ["O", "2i", 0.3169, 0.9855, 0.0295], ["O", "2i", 0.3588, 0.2495, 0.3763], ["O", "2i", 0.3663, 0.0026, 0.6932], ["O", "2i", 0.4194, 0.6307, 0.8507]], "relaxed_in": "r²SCAN+U (U = 1 eV on Pu)", "starting_structure": "a guess, made by putting other elements into another crystal's structure, and relaxing or resizing it with learned potentials"}, "values": {"magnetic_order": "ferromagnetic", "kind_of_order_is_decided_in_this_method": false, "net_moment_μB_per_formula_unit": 6.0, "magnetisation_T": 0.17, "site_moments_μB": {"Pu1": 1.71, "Pu2": 1.68, "O2": -0.11, "O4": -0.05, "O6": -0.11, "O7": -0.1}, "with_spin_orbit": {"sizes_of_spin_moments_μB": {"Pu": 1.56}, "net_spin_moment_μB_per_formula_unit": 5.62}, "without_it_on_the_same_k_points": {"sizes_of_spin_moments_μB": {"Pu": 1.69}, "net_spin_moment_μB_per_formula_unit": 6.0}, "list_of_orders": [{"order": "spins opposed in none of the Pu2–Pu2 pairs at 3.75 Å, all at 6.12 Å and all at 6.40 Å", "energy_meV_per_magnetic_atom": -0.1}, {"order": "spins opposed in none of the Pu2–Pu2 pairs at 3.75 Å, none at 6.12 Å and all at 6.40 Å", "energy_meV_per_magnetic_atom": 0.0}, {"order": "spins opposed in none of the Pu2–Pu2 pairs at 3.75 Å, all at 6.12 Å and none at 6.40 Å", "energy_meV_per_magnetic_atom": 0.0}, {"order": "parallel spins", "energy_meV_per_magnetic_atom": 0}, {"order": "spins opposed in all of the Pu2–Pu2 pairs at 3.75 Å, all at 6.12 Å and all at 6.40 Å", "energy_meV_per_magnetic_atom": 4.0}]}, "ground_state": {"method": "r²SCAN+U", "program": "dft", "energy_above_hull_meV_per_atom": 65}, "notes_on_the_results": {"notes": ["By their coarse meshes of k-points, the list's energies can be several meV off.", "The magnetic order is undecided, since the lowest states are too close to rank with confidence. One of them has opposed spins and no net moment, and the values are for another.", "This is the lowest state found from 19 collinear starts. The list's distances and energies, per Pu, are from rougher runs with fewer k-points, on the structure relaxed from parallel spins. With the full k-points, and relaxed only where that promised a gain, the best other state lies within 0.1 meV per Pu of it. In the rougher runs, an opposed order at +2.2 meV per Pu has a gap in r²SCAN+U that is 0.08 eV wider than parallel spins'. The list leaves out further states, from +2.2 up.", "The electrons with a U may settle in several states, and this is the lowest that a search found in this cell."]}}